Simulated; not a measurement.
{"formula": "Sr2Ti3O8", "space_group": "C2/m", "property": "core-level binding energy in X-ray photoemission", "of": {"line": "O 1s"}, "method": {"name": "HSE06 without the valence electrons' spin–orbit coupling, with a core electron taken out of one atom in a supercell of 78 atoms, and the valence electrons relaxed (ΔSCF)", "program": "dft", "known_error": "In our tests without moments, this calculation in HSE06 missed 25 measured lines of B to Ti by 0.45 eV on average, mostly on the low side."}, "notes": ["The hole leaves the supercell charged. The DFT code adds 0.47 eV for its periodic images, with the electrons' permittivity of 3.6 to 4.8 that it gives in r²SCAN.", "Counted from the valence band's top, an energy tells as much of that top as of the atom's charge, and a spectrum that is counted from the Fermi level would lie higher.", "The sites of O are numbered as the structure lists them, and a value without a site is the mean over its atoms.", "The energies are the calculation's own, with no measured line to set their scale. In the supercell, the DFT code's search for a lower state of the electrons was off. Satellites, vibrations and surfaces are left out.", "The remaining notes are on the crystal's structure and ground state.", "In a wide-gap oxide of Ti, V, Nb, Ta, Mo or W, the gap in r²SCAN is typically 0 to 15% below the measured edge of absorption, by our tests."], "structure": {"cell": {"a": 11.724, "b": 6.137, "c": 5.12, "beta": 110.07}, "sites": [["Sr", "4i", 0.2758, 0, 0.832], ["Ti", "2a", 0, 0, 0], ["Ti", "4h", 0, 0.2652, 0.5], ["O", "4i", 0.0947, 0, 0.3994], ["O", "4i", 0.3988, 0, 0.5316], ["O", "8j", 0.0961, 0.2176, 0.8861]], "relaxed_in": "r²SCAN", "starting_structure": "a calculated one, made by putting other elements into a structure from the Materials Project or the Crystallography Open Database and relaxing it with the learned potential PET-OMat"}, "values": {"binding_energy_from_the_valence_band_top_eV": 526.18, "binding_energy_from_the_valence_band_top_by_site_eV": {"O1": 526.26, "O2": 526.39, "O3": 526.03}, "counted_from": "the valence band's top"}, "ground_state": {"method": "r²SCAN", "program": "dft", "energy_above_hull_meV_per_atom": 46, "magnetic_order": "none"}, "notes_on_the_results": {"notes": ["The same calculation in plain r²SCAN gives a mean of 527.54 eV. Part of that difference is the core's own, and alike in all of the element's crystals.", "The energies include +0.06 eV, by which a finer search of the k-points moves their zero in the ground state's own functional."]}, "run_times": {"this_property": ["HSE06 single point (13 atoms, 30 k-points): 9 s on 16 vCPUs (AMD EPYC).", "r²SCAN DFPT permittivity and Born charges with their ground state (13 atoms, 60 k-points, further k-points of its own for the field's response): 15 s on 16 vCPUs (AMD EPYC).", "pydefect, image-charge correction: 2 s on 4 vCPUs (AMD EPYC).", "HSE06 ΔSCF core-level binding energy from a ground state and a spin-polarised core-hole run, 3 runs (78 atoms, 5 k-points): 19 to 22 min each on 32 vCPUs (AMD EPYC), summing to 62 min.", "r²SCAN single point (13 atoms, 30 k-points): 7 s on 4 vCPUs (AMD EPYC).", "r²SCAN ΔSCF core-level binding energy from a ground state and a spin-polarised core-hole run, 3 runs (78 atoms, 5 k-points): 82 to 90 s each on 16 vCPUs (AMD EPYC), summing to 4.3 min.", "Together these used 35 vCPU-hours."]}}